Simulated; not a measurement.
{"property": "migration barrier of a dopant or an impurity", "host": "Ni", "host_structure": "fcc", "guest": "Au", "defect": "Au on a site of Ni, paired with a vacancy of Ni", "definition": "The highest point of the lowest path that was found on which the guest can travel without end in at least one direction, counted from the defect's lowest form (a form is a relaxed local minimum). As for diffusion in equilibrium, the path needn't pass through that form, though a guest that starts there has to get out of it first. Only paths on which the vacancy stays within 3.5 Å of the guest's site count, so the path has any way that the vacancy needs round the guest as well as their exchange. It leaves out the energy to form the vacancy.", "method": "Plane-wave PAW DFT in our DFT code, on the host's r²SCAN lattice, with the supercell fixed and all atoms free. Forms were relaxed from many starts and joined by climbing-image elastic bands, in r²SCAN at 420 eV, in 108 sites with 2×2×2 k-points. In all it took 13 relaxations and 8 bands in r²SCAN. r²SCAN's barrier is from single points on the deciding structures, at 520 eV with 5×5×5 k-points. The moments were free, from one start in which none was reversed. There is no zero-point, thermal, spin–orbit or added dispersion term.", "known_errors": "r²SCAN missed 10 measured activation energies of solutes in Cu and Al by 0.23 eV on average (at worst 0.56 too low). No other host was checked. The search can miss a lower form or path. A second one, with other random starts and twice the effort, moved 3 of 97 barriers by over 0.1 eV. VASP, on the same structures, came within 0.02 eV of 18 r²SCAN barriers of closed-shell defects in hosts with a gap, on average, and 0.11 at worst.", "migration_barrier_eV": {"r2SCAN": 1.25}, "r2SCAN_barrier_is_for_travel": "in all three dimensions", "highest_hop_in_which_the_guest_moves": {"top_over_the_lowest_form_eV": {"r2SCAN": 1.09}, "top_over_its_own_lower_end_in_r2SCAN_as_relaxed_eV": 1.04}, "diffusion_by_thermal_vacancies": {"about": "The activation energy is the formation energy, less the binding (positive if they attract), plus the migration barrier, all in r²SCAN.", "r2SCAN_vacancy_formation_eV": 1.52, "r2SCAN_binding_of_the_lowest_pair_eV": 0.31, "r2SCAN_activation_energy_eV": 2.47}, "directions": {"about": "These are r²SCAN's as relaxed, and those by extent count from form A. Directions and planes are in the conventional cell, and stand for their equivalents, which together may span more dimensions than one path does. All but the lowest had a lighter search, and so are upper bounds.", "r2SCAN_barriers_by_extent_of_travel_eV": {"in all three dimensions": 1.2}}, "path": {"about": "Structures and energies here are r²SCAN's as relaxed, before the final single points, and energies count from form A. A letter stands for all of a form's copies by symmetry, and a hop may be taken either way. Up to five of the lowest forms are listed, with those on the path. Other atoms than those named may lie well off their sites.", "forms": {"A": {"r2SCAN_energy_eV": 0.0, "is": "Au on a site of Ni, with a site of Ni empty 2.5 Å from its own. Nearest to the guest are 11 Ni at 2.49 to 2.63 Å."}, "B": {"r2SCAN_energy_eV": 0.28, "is": "Au on a site of Ni, with a site of Ni empty 3.5 Å from its own. Nearest to the guest are 12 Ni at 2.53 to 2.54 Å."}}, "hops": [{"hop": 1, "between": ["A", "B"], "largest_moves": "Ni by 2.4 Å", "r2SCAN_energies_along_it_eV": [0.0, 0.38, 0.92, 1.2, 1.04, 0.53, 0.28], "is_the_highest": true, "its_moments_or_occupations_change_on_the_way": true}, {"hop": 2, "between": ["A", "A"], "largest_moves": "Au by 2.2 Å", "r2SCAN_energies_along_it_eV": [0.0, 0.22, 0.73, 1.04, 0.78, 0.21, 0.0]}], "a_sequence_of_hops_that_repeats": [1, 1, 2], "at_the_highest_saddle": "Nearest to the guest are 12 Ni at 2.50 to 2.63 Å."}, "r2SCAN_as_relaxed_by_sites_in_the_supercell_eV": {"108": 1.2}, "structures": {"about": "The cells are the host's r²SCAN ones. The atoms are those within 4.5 Å of the guest, in Å from it, as r²SCAN relaxed them. The saddle needn't lie beside the lowest form.", "space_group": "Fm-3m (225)", "conventional_cell_ang": [[3.478, 0.0, 0.0], [0.0, 3.478, 0.0], [0.0, 0.0, 3.478]], "supercell_ang": [[0.0, -10.433, 0.0], [-10.433, 0.0, 0.0], [0.0, 0.0, -10.433]], "lowest_form": ["Au 0.00 0.00 0.00", "Ni 0.09 1.71 1.81", "Ni -1.71 -0.09 1.81", "Ni 0.09 1.71 -1.81", "Ni -1.71 -0.09 -1.81", "Ni 1.87 1.70 0.00", "Ni -1.70 -1.87 0.00", "Ni 1.86 -0.08 1.78", "Ni 0.08 -1.86 1.78", "Ni 0.08 -1.86 -1.78", "Ni 1.86 -0.08 -1.78", "Ni 1.86 -1.86 0.00", "Ni 0.07 3.36 0.00", "Ni -3.36 -0.07 0.00", "Ni 0.09 -0.09 3.48", "Ni 0.09 -0.09 -3.49", "Ni 3.57 -0.09 0.00", "Ni 0.09 -3.57 0.00", "Ni -3.37 1.65 1.72", "Ni -1.65 3.37 1.72", "Ni -1.65 3.37 -1.72", "Ni -3.37 1.65 -1.72", "Ni -1.66 1.66 3.48", "Ni -1.66 1.66 -3.48", "Ni -3.40 -1.84 1.75", "Ni 1.84 3.40 1.75", "Ni 1.84 3.40 -1.75", "Ni -3.40 -1.84 -1.75", "Ni -1.66 -1.84 3.49", "Ni 1.84 1.66 3.49", "Ni 1.84 1.66 -3.49", "Ni -1.66 -1.84 -3.49", "Ni -1.65 -3.58 1.74", "Ni 3.58 1.65 1.74", "Ni -1.65 -3.58 -1.74", "Ni 3.58 1.65 -1.74", "Ni 1.83 -1.83 3.48", "Ni 1.83 -1.83 -3.48", "Ni 1.83 -3.58 1.74", "Ni 3.58 -1.83 1.74", "Ni 1.83 -3.58 -1.74", "Ni 3.58 -1.83 -1.74"], "highest_saddle": ["Au 0.00 0.00 0.00", "Ni -1.71 -0.10 1.81", "Ni -1.71 -0.10 -1.81", "Ni 1.79 1.75 0.00", "Ni -1.71 -1.89 0.00", "Ni 0.11 1.68 1.91", "Ni 0.11 1.68 -1.91", "Ni 1.85 -0.09 1.78", "Ni 1.85 -0.09 -1.78", "Ni 0.08 -1.88 1.77", "Ni 0.08 -1.88 -1.77", "Ni 1.84 -1.87 0.00", "Ni -0.92 2.46 0.00", "Ni -3.37 -0.08 0.00", "Ni 0.09 -0.12 3.51", "Ni 0.09 -0.12 -3.51", "Ni 3.55 -0.09 0.00", "Ni 0.08 -3.61 0.00", "Ni -3.37 1.64 1.73", "Ni -3.37 1.64 -1.73", "Ni 1.81 3.39 1.75", "Ni 1.81 3.39 -1.75", "Ni -1.68 1.63 3.52", "Ni -1.68 1.63 -3.52", "Ni -3.40 -1.85 1.74", "Ni -3.40 -1.85 -1.74", "Ni -1.69 3.42 -1.89", "Ni -1.69 3.42 1.89", "Ni -1.66 -1.86 3.48", "Ni -1.66 -1.86 -3.48", "Ni 3.56 1.65 1.73", "Ni 3.56 1.65 -1.73", "Ni 1.86 1.65 3.51", "Ni 1.86 1.65 -3.51", "Ni -1.66 -3.61 1.73", "Ni -1.66 -3.61 -1.73", "Ni 1.83 -1.85 3.48", "Ni 1.83 -1.85 -3.48", "Ni 3.56 -1.84 1.74", "Ni 3.56 -1.84 -1.74", "Ni 1.82 -3.59 1.73", "Ni 1.82 -3.59 -1.73"]}, "warnings_in_any_run_including_those_set_aside": {"cutoff_below_recommended": "The cutoff of 420 eV is below the recommended 500 eV.", "neb_electronic_states": "The barrier may be based on energies from two different electronic states."}, "run_times": ["a stretch of the search, which is many r²SCAN relaxations and elastic bands, in our DFT code, 2 runs (107 atoms): 893 to 6,503 s each on 32 vCPUs (AMD EPYC).", "r²SCAN single point, at the higher cutoff and on the finer mesh, in our DFT code, 4 runs (107 atoms): 176 to 211 s each on 16 vCPUs (AMD EPYC).", "r²SCAN single point, at the higher cutoff and on the finer mesh, in our DFT code, 8 runs (107 atoms): 807 to 2,813 s each on 32 vCPUs (AMD EPYC, Intel Xeon).", "r²SCAN relaxation and single point of a cell without the pair, in our DFT code, 3 runs (107 to 108 atoms): 285 to 460 s each on 16 vCPUs (AMD EPYC).", "r²SCAN relaxation and single point of a cell without the pair, in our DFT code, 6 runs (107 to 108 atoms): 862 to 1,675 s each on 32 vCPUs (AMD EPYC, Intel Xeon)."]}